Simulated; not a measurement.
{"case": "C in place of Si at the interface of TiSi(111) on Si(001)", "method": "The results below are calculated by density functional theory, and not measured. Each follows the name of its functional. The learned potential PET-MAD relaxed 305 starting structures. From its lowest and undistorted sites, r²SCAN in our DFT code (PAW, 500 eV, Gaussian smearing of 0.1 eV) relaxed 26 to 0.02 eV/Å on a shifted 3×2 k-mesh, and gave the listed sites' values on 6×4. The slab has a dipole correction. Its two ends are held, at the distance that PET-MAD's relaxation or else the clean cell gave, unless r²SCAN's stress across it was over 0.3 GPa and so reset that. HSE06, also in our DFT code, ran on the whole cell at r²SCAN's structures. Its value is its difference from r²SCAN on 3×2, added to r²SCAN's. Taking that on 2×1 instead moves the energies and shifts that are given by up to 0.05 eV. For 5 of HSE06's sites our DFT code warned that a state with a gap or unpaired electrons might lie lower, which wasn't pursued. Band edges are the bulk crystal's in the same functional, placed in the cell by the potential at its atoms. For the lower density, only each region's lowest site, and any undistorted rival of a distorted one, were relaxed again by r²SCAN in a wider cell, with spin where they had it and values on 2×3. The meshes leave a change of under about 0.03 eV between the densities unresolved. A site has spin only where a moment is given. Nothing has spin–orbit coupling.", "check_against_measurements": "This method failed its check against measurements: r²SCAN missed 14 segregation and partition energies at silicides and germanides by 0.46 eV (root mean square), against 0.28 eV for guessing zero, though nearly all of those rest on one study each and about half weren't at equilibrium. Its shifts at the lowest site missed 22 measured changes in the effective barrier, mostly at unknown densities of dopant, by 0.26 eV, against 0.29 eV for guessing no change, and had the right sign for only 11 of the 15 that were 0.1 eV or more. No measurement tested the segregation energy from the semiconductor's interior, which site is lowest, the barriers themselves, or any value in HSE06 or at the lower density.", "numerical_checks": "In 24 cases at contacts, r²SCAN single points in VASP came within 0.08 eV of our DFT code's for one segregation energy each and any shift, and a finer k-mesh moved those by up to 0.04 eV. A longer search found no lower site for that energy but for a form of Se in Si that only a dense sheet can take. A slab thinner by a fifth moved four dopants' energies at one contact by up to 0.07 eV from the semiconductor's interior and 0.13 eV from the metal's.", "limits": "This is one ordered interface at 0 K, with one dopant atom in each cell. It has no steps, dislocations, vacancies, clusters or second phases, which can dominate a real sample, and nothing tests whether so much of the dopant would dissolve.", "interface": "Calculated figures here are r²SCAN's, unless another method is named. TiSi (FeB type, space group Pnma, with a = 6.51, b = 3.63 and c = 4.99 Å before straining) is laid with its (111) face on Si(001), and its [1 0 −1] direction along the semiconductor's [1 0 0]. The semiconductor has r²SCAN's own lattice, and the contact is strained to fit it, by −0.3% along that direction and +1.3% across it, with a shear strain of 2.8%. This orientation was picked because it fits a small cell, and needn't be the one in which a real film grows. The Si ends in a plane of 6 Si, with 1 bond between those atoms. The next plane has 3 Si, and the one over it 4 Ti and 2 Si. The bonds from the semiconductor to the contact, up to 1.2 times the sum of the covalent radii, are 14 Si–Ti of 2.57 to 3.15 Å and 7 Si–Si of 2.34 to 2.54 Å. The slab has 29 Å of the semiconductor under 16 Å of the contact. The contact's far face is held on the strained crystal's sites, and is bare. Hydrogen closes every bond of the semiconductor's far face. The learned potential PET-MAD searched over where each crystal ends and how the two lie, with single atoms of Ti and Si added or removed, and r²SCAN relaxed 10 of its lowest structures. The lowest of those was taken. Short anneals with that potential then found no lower arrangement of the same atoms. The search may have missed a lower structure, and kept only abrupt ones, so any mixing or further reaction of the two crystals is left out. The structure wasn't compared with a measured one.", "definitions": "The segregation energy is that of the cell with C on the lowest site found at the interface, less that with it on the lowest found in one side's interior, both in place of Si. It is negative where the dopant prefers the interface, which reaches from about 3.9 Å under the boundary to 3.5 Å over it. The boundary is the height at which Si, below, meets TiSi. The energies in sites count from that lowest site at the interface. Every cell is neutral and has one dopant, so in an interior too the dopants form a sheet. Its carriers can pass to the other side, 1 to 2 nm away, so that reference isn't a bulk crystal's at a set Fermi level. The shift is the doped cell's barrier for electrons less the clean cell's, from the electrostatic potential at the deep atoms of each side, so that it includes any band bending in the first 1 to 2 nm. The barrier for holes changes by as much the other way. A barrier lies between the Fermi level and a band edge of bulk Si, and is negative where the Fermi level is in that band. C was also tried in place of Ti or as an interstitial, with DFT only where the potential put that near the lowest. Sites that replace different atoms are compared at the chemical potentials that the crystals Si and TiSi set.", "warnings": ["Some of these results are doubtful; see the notes after them."], "dopant_density_in_1e14_per_cm2": 1.12, "segregation_energy_eV": {"from the interior of Si": {"r2SCAN": -1.08, "HSE06": -1.04}, "from the interior of TiSi": {"r2SCAN": -1.58, "HSE06": -1.62}}, "electron_barrier_shift_eV": {"r2SCAN": 0.01, "HSE06": -0.01}, "lowest_site_at_the_interface": {"relaxed_in": "r2SCAN", "place": "the first atomic layer of TiSi", "sort": "in place of Si", "height_over_the_boundary_A": 1.1, "neighbours": "2 Si at 1.86 to 1.88 Å and 4 Ti at 2.18 to 2.66 Å", "replaces_atom": 114, "moved_off_that_site_A": 0.7}, "partition_energy_eV": {"inside TiSi less inside Si": {"r2SCAN": 0.5, "HSE06": 0.58}}, "barriers_eV": {"r2SCAN": {"clean": {"for electrons": 0.38, "for holes": 0.4}, "doped": {"for electrons": 0.39, "for holes": 0.39}}, "HSE06": {"clean": {"for electrons": 0.52, "for holes": 0.63}, "doped": {"for electrons": 0.51, "for holes": 0.64}}}, "at_a_lower_density_in_r2SCAN": {"dopant_density_in_1e14_per_cm2": 0.56, "segregation_energy_eV": {"from the interior of Si": -0.99, "from the interior of TiSi": -1.6}, "electron_barrier_shift_eV": 0.01, "neighbours_at_the_interface": "2 Si at 1.87 to 1.89 Å and 3 Ti at 2.19 to 2.38 Å"}, "over_all_sorts_of_site_in_r2SCAN": {"lowest_sort": {"at the interface": "in place of Si", "inside Si": "in place of Si", "inside TiSi": "as an interstitial"}, "segregation_energy_eV": {"from the interior of Si": -1.08, "from the interior of TiSi": -1.01}, "electron_barrier_shift_eV": 0.01}, "sites": [{"relaxed_in": "r2SCAN", "place": "the interior of Si", "sort": "in place of Si", "height_over_the_boundary_A": -15.4, "neighbours": "4 Si at 2.00 to 2.04 Å", "replaces_atom": 63, "counts_as_the_interface": false, "energy_eV": {"r2SCAN": 1.08, "HSE06": 1.04}}, {"relaxed_in": "r2SCAN", "place": "the seventh atomic layer of Si", "sort": "in place of Si", "height_over_the_boundary_A": -8.6, "neighbours": "4 Si at 1.99 to 2.04 Å", "replaces_atom": 100, "counts_as_the_interface": false, "energy_eV": {"r2SCAN": 0.98}}, {"relaxed_in": "r2SCAN", "place": "the third atomic layer of Si", "sort": "in place of Si", "height_over_the_boundary_A": -3.4, "neighbours": "4 Si at 1.95 to 2.01 Å", "replaces_atom": 142, "counts_as_the_interface": true, "energy_eV": {"r2SCAN": 0.28, "HSE06": 0.2}, "electron_barrier_shift_eV": {"r2SCAN": 0.03, "HSE06": 0.04}}, {"relaxed_in": "r2SCAN", "place": "the second atomic layer of Si", "sort": "in place of Si", "height_over_the_boundary_A": -2.1, "neighbours": "4 Si at 1.93 to 1.99 Å", "replaces_atom": 119, "counts_as_the_interface": true, "energy_eV": {"r2SCAN": 0.07, "HSE06": 0.02}, "electron_barrier_shift_eV": {"r2SCAN": 0.02, "HSE06": 0.01}}, {"relaxed_in": "r2SCAN", "place": "the first atomic layer of Si", "sort": "in place of Si", "height_over_the_boundary_A": -0.6, "neighbours": "4 Si at 1.96 to 2.03 Å and 1 Ti at 2.66 Å", "replaces_atom": 144, "counts_as_the_interface": true, "energy_eV": {"r2SCAN": 0.99}, "electron_barrier_shift_eV": {"r2SCAN": 0.04}}, {"relaxed_in": "r2SCAN", "place": "the first atomic layer of TiSi", "sort": "in place of Si", "height_over_the_boundary_A": 0.5, "neighbours": "2 Si at 1.90 to 1.91 Å and 2 Ti at 2.07 to 2.22 Å", "replaces_atom": 145, "moved_off_that_site_A": 0.5, "counts_as_the_interface": true, "energy_eV": {"r2SCAN": 0.34}, "electron_barrier_shift_eV": {"r2SCAN": -0.03}}, {"relaxed_in": "r2SCAN", "place": "the first atomic layer of TiSi", "sort": "in place of Si", "height_over_the_boundary_A": 1.1, "neighbours": "2 Si at 1.86 to 1.88 Å and 4 Ti at 2.18 to 2.66 Å", "replaces_atom": 114, "moved_off_that_site_A": 0.7, "counts_as_the_interface": true, "energy_eV": {"r2SCAN": 0.0, "HSE06": 0.0}, "electron_barrier_shift_eV": {"r2SCAN": 0.01, "HSE06": -0.01}}, {"relaxed_in": "r2SCAN", "place": "the interior of TiSi", "sort": "in place of Si", "height_over_the_boundary_A": 8.3, "neighbours": "2 Si at 2.26 to 2.52 Å and 6 Ti at 2.28 to 2.64 Å", "replaces_atom": 181, "counts_as_the_interface": false, "energy_eV": {"r2SCAN": 1.63}}, {"relaxed_in": "r2SCAN", "place": "the interior of TiSi", "sort": "as an interstitial", "height_over_the_boundary_A": 8.4, "neighbours": "4 Ti at 2.00 to 2.27 Å and 2 Si at 2.02 to 2.04 Å", "counts_as_the_interface": false, "energy_eV": {"r2SCAN": 1.01}}, {"relaxed_in": "r2SCAN", "place": "the interior of TiSi", "sort": "in place of Si", "height_over_the_boundary_A": 8.6, "neighbours": "1 Si at 2.17 Å and 6 Ti at 2.30 to 2.66 Å", "replaces_atom": 225, "counts_as_the_interface": false, "energy_eV": {"r2SCAN": 1.58, "HSE06": 1.62}}, {"relaxed_in": "r2SCAN", "place": "the interior of TiSi", "sort": "as an interstitial", "height_over_the_boundary_A": 9.3, "neighbours": "4 Ti at 1.99 to 2.26 Å and 2 Si at 2.03 to 2.06 Å", "counts_as_the_interface": false, "energy_eV": {"r2SCAN": 1.07}}], "change_in_an_electrons_potential_energy": {"about": "In r²SCAN, with the dopant on that lowest site: the median over the other atoms in slices of 4 Å, against the deep atoms of Si.", "height_over_the_boundary_A": [-29, -26, -22, -18, -14, -10, -6, -2, 2, 6, 10, 14, 16], "eV": [0.0, 0.0, 0.0, 0.0, 0.0, 0.0, 0.0, 0.01, -0.02, -0.01, -0.01, 0.0, 0.0]}, "structures": {"about": "Cartesian positions in Å, both relaxed in r²SCAN. The doped one has the lowest site at the interface, and began from PET-MAD's relaxed structure. Atoms count from 1.", "cell": [[-7.6993, 0.0, 0.0], [-3.8496, -11.5489, 0.0], [0.0, 0.0, 59.9851]], "boundary_z": 36.85, "held_atoms": [1, 2, 9, 10, 17, 18, 25, 26, 33, 34, 41, 42, 49, 50, 51, 52, 53, 54, 55, 56, 57, 58, 59, 60, 201, 202, 203, 204, 205, 206, 208, 209, 235, 236, 237, 238, 239, 240, 242, 243], "clean": ["Si -3.858 -9.931 7.873", "Si -5.783 -1.884 9.159", "Si -9.633 -11.512 10.518", "Si -3.859 -3.852 11.878", "Si -3.859 -1.927 13.238", "Si -1.934 -5.774 14.599", "Si -1.934 -3.849 15.960", "Si -7.708 -7.699 17.322", "Si -3.858 -6.081 7.873", "Si -9.633 -9.583 9.159", "Si -9.633 -7.663 10.518", "Si -3.859 -0.001 11.878", "Si -7.708 -9.625 13.238", "Si -1.934 -1.924 14.599", "Si -5.784 -11.548 15.958", "Si -7.708 -3.849 17.321", "Si -7.708 -9.932 7.874", "Si -1.934 -1.884 9.160", "Si -5.783 -11.512 10.518", "Si -7.708 -3.851 11.878", "Si -7.708 -1.927 13.238", "Si -5.784 -5.774 14.599", "Si -5.784 -3.849 15.959", "Si -3.859 -7.699 17.322", "Si -7.708 -6.081 7.873", "Si -5.783 -9.584 9.159", "Si -5.783 -7.663 10.518", "Si -0.009 -0.001 11.878", "Si -3.859 -9.625 13.238", "Si -5.783 -1.924 14.598", "Si -9.633 -11.548 15.958", "Si -3.859 -3.849 17.321", "Si -7.708 -2.232 7.874", "Si -5.783 -5.734 9.159", "Si -5.783 -3.814 10.518", "Si -3.859 -7.701 11.877", "Si -3.859 -5.776 13.238", "Si -9.633 -9.622 14.599", "Si -9.633 -7.698 15.961", "Si -7.709 -11.548 17.319", "Si -3.858 -2.232 7.874", "Si -1.933 -5.734 9.159", "Si -1.934 -3.813 10.518", "Si -7.708 -7.701 11.877", "Si -7.708 -5.776 13.238", "Si -5.784 -9.622 14.599", "Si -5.784 -7.698 15.960", "Si -3.859 -11.548 17.318", "H -3.858 -11.405 7.670", "H -3.859 -9.365 6.500", "H -3.858 -5.515 6.500", "H -3.858 -7.554 7.671", "H -7.708 -9.365 6.501", "H -7.708 -11.405 7.671", "H -7.708 -7.554 7.670", "H -7.708 -5.514 6.500", "H -7.708 -3.705 7.672", "H -7.708 -1.666 6.501", "H -3.858 -1.666 6.501", "H -3.858 -3.705 7.672", "Si -7.708 -5.774 18.683", "Si -5.784 -9.627 20.043", "Si -5.783 -7.702 21.402", "Si -0.009 -0.003 22.768", "Si -3.858 -9.627 24.128", "Si -5.785 -1.927 25.503", "Si -5.781 -0.001 26.867", "Si -3.852 -3.879 28.206", "Si -7.708 -1.923 18.679", "Si -5.783 -5.774 20.045", "Si -5.784 -3.845 21.402", "Si -3.859 -7.702 22.764", "Si -3.860 -5.769 24.112", "Si -9.632 -9.630 25.491", "Si -9.638 -7.693 26.830", "Si -7.702 -11.546 28.231", "Si -3.859 -5.773 18.683", "Si -9.634 -9.626 20.043", "Si -9.633 -7.701 21.402", "Si -3.860 -0.003 22.767", "Si -7.709 -9.627 24.127", "Si -1.935 -1.923 25.498", "Si -5.781 -11.544 26.862", "Si -7.721 -3.861 28.213", "Si -3.859 -1.923 18.679", "Si -1.934 -5.773 20.044", "Si -1.934 -3.844 21.401", "Si -7.708 -7.703 22.762", "Si -7.708 -5.773 24.112", "Si -5.784 -9.626 25.488", "Si -5.784 -7.685 26.825", "Si -3.857 -11.543 28.232", "Si -7.709 -9.625 18.682", "Si -1.934 -1.922 20.039", "Si -1.934 -0.002 21.406", "Si -7.709 -3.843 22.763", "Si -7.708 -1.925 24.136", "Si -5.784 -5.766 25.470", "Si -5.787 -3.861 26.856", "Si -3.865 -7.692 28.187", "Si -3.859 -9.625 18.681", "Si -5.784 -1.923 20.040", "Si -5.785 -0.001 21.405", "Si -3.859 -3.842 22.761", "Si -3.861 -1.923 24.135", "Si -1.934 -5.775 25.467", "Si -1.935 -3.863 26.839", "Si -7.708 -7.675 28.177", "Si -3.834 -1.960 29.558", "Si -1.946 -5.809 30.969", "Si -1.917 -3.900 32.336", "Si -7.688 -7.703 33.789", "Si -7.536 -5.810 35.227", "Si -4.627 -9.305 37.504", "Si -7.704 -9.576 29.544", "Si -1.930 -1.958 30.955", "Si -5.820 -11.521 32.233", "Si -7.665 -3.937 33.686", "Si -7.725 -1.875 34.763", "Si -5.546 -5.709 36.749", "Si -7.713 -1.939 29.573", "Si -5.799 -5.791 30.933", "Si -5.770 -3.879 32.291", "Si -3.909 -7.658 33.743", "Si -3.757 -5.735 35.166", "Si -9.731 -9.607 36.410", "Si -3.865 -9.591 29.568", "Si -5.763 -1.968 30.894", "Si -9.607 -11.525 32.125", "Si -3.862 -3.886 33.678", "Si -3.902 -1.893 34.922", "Si -1.785 -5.181 36.422", "Si -3.862 -5.800 29.585", "Si -9.621 -9.547 30.902", "Si -9.637 -7.700 32.403", "Si -7.779 -11.535 33.571", "Si -7.758 -9.695 35.081", "Si -1.911 -1.661 36.153", "Si -7.728 -5.784 29.582", "Si -5.798 -9.578 30.922", "Si -5.808 -7.680 32.344", "Si -11.512 -11.526 33.430", "Si -3.900 -9.708 34.920", "Si -5.879 -1.820 36.225", "Si -10.914 -11.506 37.156", "Ti -4.500 -7.218 38.788", "Ti -10.299 -9.972 39.094", "Ti -1.637 -0.213 38.438", "Ti -7.243 -9.142 38.001", "Si -5.168 -9.632 39.776", "Si -9.566 -7.716 37.968", "Si -8.085 -11.374 38.860", "Ti -6.217 -5.627 41.394", "Ti -4.461 -8.285 41.789", "Ti -7.342 -10.124 41.067", "Ti -9.154 -7.418 40.612", "Si -3.677 -6.067 40.881", "Si -6.653 -7.752 40.055", "Si -9.891 -9.631 41.631", "Ti -6.252 -1.584 38.875", "Ti -4.589 -4.208 39.148", "Ti -7.573 -6.041 38.372", "Ti -1.547 -3.304 38.162", "Si -7.106 -3.908 39.760", "Si -3.768 -2.017 38.203", "Si -6.699 -3.687 37.422", "Si -2.442 -5.573 38.844", "Ti -4.274 -11.388 41.417", "Ti -6.360 -2.520 41.804", "Ti -1.608 -4.359 41.050", "Ti -3.332 -1.653 40.736", "Si -5.553 -0.270 40.892", "Si -0.796 -1.966 40.119", "Si -4.127 -3.877 41.646", "Si -5.817 -10.706 36.060", "Si -7.009 -7.982 42.409", "Ti -8.041 -3.951 44.092", "Ti -6.277 -6.632 44.466", "Ti -9.178 -8.443 43.778", "Ti -3.259 -5.760 43.397", "Si -8.807 -6.306 45.092", "Si -5.502 -4.405 43.543", "Si -8.435 -6.089 42.733", "Si -4.030 -7.981 44.320", "Ti -2.165 -2.271 46.767", "Ti -8.088 -4.965 47.145", "Ti -3.293 -6.780 46.456", "Ti -5.072 -4.099 46.066", "Si -2.927 -4.641 47.770", "Si -7.316 -2.735 46.230", "Si -2.535 -4.412 45.436", "Si -5.842 -6.319 47.005", "Ti -3.985 -0.604 49.421", "Ti -2.210 -3.310 49.804", "Ti -5.107 -5.107 49.157", "Ti -6.876 -2.434 48.763", "Si -4.719 -2.963 50.497", "Si -1.430 -1.076 48.913", "Si -4.356 -2.752 48.125", "Si -7.660 -4.658 49.681", "Ti -9.635 -10.484 52.133", "Ti -4.007 -1.614 52.528", "Ti -6.910 -3.435 51.829", "Ti -0.989 -0.756 51.433", "Si -6.541 -1.296 53.156", "Si -7.087 -10.945 51.591", "Si -6.147 -1.068 50.814", "Si -1.759 -2.974 52.371", "Si -4.125 -10.956 53.485", "Si -1.207 -2.220 42.437", "Ti -6.129 -9.712 44.083", "Ti -0.489 -0.851 44.480", "Ti -3.399 -2.672 43.774", "Ti -9.024 -11.529 43.401", "Si -3.029 -0.530 45.101", "Si -3.569 -10.170 43.543", "Si -2.627 -0.305 42.766", "Si -5.946 -2.209 44.328", "Ti -7.948 -8.043 46.763", "Ti -6.158 -10.738 47.150", "Ti -5.216 -1.004 46.460", "Ti -10.848 -9.870 46.065", "Si -8.703 -10.412 47.772", "Si -5.394 -8.511 46.228", "Si -8.310 -10.184 45.439", "Si -7.762 -0.543 47.011", "Ti -9.760 -6.379 49.422", "Ti -7.983 -9.082 49.804", "Ti -10.882 -10.882 49.160", "Ti -4.953 -8.207 48.763", "Si -10.494 -8.737 50.497", "Si -7.205 -6.851 48.911", "Si -10.134 -8.525 48.124", "Si -5.734 -10.431 49.683", "Ti -3.860 -4.710 52.133", "Ti -9.781 -7.388 52.528", "Ti -4.986 -9.209 51.829", "Ti -6.764 -6.531 51.433", "Si -4.616 -7.071 53.156", "Si -9.012 -5.170 51.591", "Si -4.222 -6.841 50.812", "Si -7.533 -8.748 52.371", "Si -6.050 -5.181 53.485"], "doped": ["Si -3.858 -9.931 7.889", "Si -5.783 -1.884 9.176", "Si -9.625 -11.510 10.536", "Si -3.848 -3.841 11.896", "Si -3.841 -1.914 13.257", "Si -1.914 -5.754 14.620", "Si -1.908 -3.827 15.981", "Si -7.680 -7.671 17.345", "Si -3.858 -6.081 7.889", "Si -9.633 -9.583 9.175", "Si -9.624 -7.660 10.535", "Si -3.848 0.010 11.896", "Si -7.691 -9.612 13.257", "Si -1.915 -1.905 14.619", "Si -5.758 -11.526 15.980", "Si -7.680 -3.821 17.343", "Si -7.708 -9.932 7.890", "Si -1.934 -1.884 9.176", "Si -5.775 -11.510 10.536", "Si -7.697 -3.841 11.896", "Si -7.691 -1.914 13.257", "Si -5.764 -5.754 14.620", "Si -5.758 -3.827 15.981", "Si -3.831 -7.670 17.344", "Si -7.708 -6.081 7.889", "Si -5.783 -9.583 9.175", "Si -5.775 -7.661 10.535", "Si 0.002 0.009 11.896", "Si -3.841 -9.612 13.257", "Si -5.764 -1.905 14.619", "Si -9.607 -11.526 15.980", "Si -3.831 -3.821 17.343", "Si -7.708 -2.232 7.890", "Si -5.783 -5.734 9.175", "Si -5.775 -3.812 10.535", "Si -3.848 -7.690 11.896", "Si -3.841 -5.764 13.258", "Si -9.614 -9.603 14.619", "Si -9.607 -7.677 15.982", "Si -7.680 -11.519 17.342", "Si -3.858 -2.232 7.890", "Si -1.933 -5.733 9.175", "Si -1.925 -3.811 10.536", "Si -7.698 -7.690 11.896", "Si -7.691 -5.763 13.257", "Si -5.764 -9.603 14.619", "Si -5.758 -7.677 15.982", "Si -3.830 -11.520 17.341", "H -3.858 -11.404 7.686", "H -3.859 -9.365 6.516", "H -3.858 -5.515 6.516", "H -3.858 -7.554 7.687", "H -7.708 -9.365 6.517", "H -7.708 -11.405 7.687", "H -7.708 -7.554 7.686", "H -7.708 -5.514 6.516", "H -7.708 -3.705 7.688", "H -7.708 -1.666 6.517", "H -3.858 -1.666 6.517", "H -3.858 -3.705 7.688", "Si -7.673 -5.743 18.706", "Si -5.746 -9.589 20.068", "Si -5.739 -7.662 21.429", "Si 0.037 0.042 22.793", "Si -3.806 -9.580 24.153", "Si -5.728 -1.872 25.527", "Si -5.721 0.055 26.893", "Si -3.789 -3.814 28.241", "Si -7.674 -1.893 18.702", "Si -5.746 -5.737 20.069", "Si -5.740 -3.806 21.427", "Si -3.812 -7.655 22.792", "Si -3.806 -5.720 24.143", "Si -9.578 -9.576 25.517", "Si -9.577 -7.638 26.858", "Si -7.640 -11.486 28.256", "Si -3.824 -5.743 18.706", "Si -9.597 -9.588 20.067", "Si -9.590 -7.661 21.428", "Si -3.814 0.043 22.792", "Si -7.657 -9.580 24.153", "Si -1.881 -1.869 25.525", "Si -5.720 -11.489 26.889", "Si -7.648 -3.786 28.247", "Si -3.824 -1.893 18.703", "Si -1.897 -5.736 20.069", "Si -1.890 -3.806 21.427", "Si -7.662 -7.657 22.790", "Si -7.655 -5.725 24.143", "Si -5.730 -9.573 25.514", "Si -5.722 -7.634 26.855", "Si -3.795 -11.481 28.260", "Si -7.673 -9.594 18.706", "Si -1.897 -1.886 20.064", "Si -1.890 0.037 21.430", "Si -7.663 -3.799 22.789", "Si -7.656 -1.878 24.161", "Si -5.728 -5.713 25.502", "Si -5.722 -3.800 26.884", "Si -3.800 -7.635 28.218", "Si -3.824 -9.594 18.705", "Si -5.747 -1.886 20.064", "Si -5.741 0.037 21.429", "Si -3.813 -3.797 22.788", "Si -3.807 -1.875 24.160", "Si -1.878 -5.717 25.501", "Si -1.870 -3.801 26.876", "Si -7.646 -7.616 28.206", "Si -3.767 -1.890 29.593", "Si -1.867 -5.735 30.980", "Si -1.863 -3.832 32.353", "Si -7.615 -7.655 33.831", "Si -7.497 -5.740 35.226", "C -5.057 -9.434 38.003", "Si -7.637 -9.518 29.573", "Si -1.861 -1.883 30.988", "Si -5.730 -11.446 32.270", "Si -7.615 -3.859 33.696", "Si -7.690 -1.808 34.797", "Si -5.519 -5.676 36.760", "Si -7.635 -1.862 29.618", "Si -5.731 -5.724 30.962", "Si -5.711 -3.805 32.314", "Si -3.807 -7.547 33.717", "Si -3.724 -5.659 35.170", "Si -9.620 -9.633 36.453", "Si -3.793 -9.533 29.600", "Si -5.682 -1.873 30.950", "Si -9.493 -11.439 32.218", "Si -3.808 -3.797 33.701", "Si -3.814 -1.814 34.968", "Si -1.752 -5.100 36.396", "Si -3.795 -5.741 29.612", "Si -9.548 -9.493 30.939", "Si -9.538 -7.622 32.404", "Si -7.639 -11.427 33.673", "Si -7.544 -9.604 35.222", "Si -1.847 -1.681 36.236", "Si -7.653 -5.714 29.599", "Si -5.728 -9.512 30.948", "Si -5.741 -7.617 32.370", "Si -11.431 -11.442 33.483", "Si -3.706 -9.567 34.895", "Si -5.819 -1.798 36.237", "Si -10.858 -11.539 37.145", "Ti -4.546 -7.423 38.667", "Ti -10.396 -9.979 39.092", "Ti -1.624 -0.187 38.441", "Ti -7.262 -9.135 38.073", "Si -5.233 -9.681 39.840", "Si -9.572 -7.770 38.004", "Si -8.115 -11.374 38.875", "Ti -6.243 -5.635 41.402", "Ti -4.487 -8.304 41.784", "Ti -7.391 -10.135 41.097", "Ti -9.193 -7.443 40.634", "Si -3.731 -6.110 40.817", "Si -6.683 -7.741 40.088", "Si -9.932 -9.654 41.625", "Ti -6.269 -1.607 38.892", "Ti -4.616 -4.230 39.138", "Ti -7.597 -6.069 38.354", "Ti -1.558 -3.329 38.189", "Si -7.130 -3.934 39.764", "Si -3.771 -2.014 38.207", "Si -6.711 -3.672 37.428", "Si -2.495 -5.621 38.782", "Ti -4.296 -11.416 41.423", "Ti -6.374 -2.542 41.805", "Ti -1.645 -4.398 41.024", "Ti -3.366 -1.682 40.741", "Si -5.580 -0.288 40.897", "Si -0.820 -1.981 40.122", "Si -4.149 -3.914 41.636", "Si -5.419 -10.246 36.344", "Si -7.030 -7.995 42.427", "Ti -8.056 -3.967 44.095", "Ti -6.296 -6.643 44.471", "Ti -9.202 -8.461 43.773", "Ti -3.282 -5.788 43.374", "Si -8.827 -6.323 45.090", "Si -5.518 -4.422 43.543", "Si -8.458 -6.100 42.732", "Si -4.053 -7.998 44.320", "Ti -2.176 -2.286 46.764", "Ti -8.102 -4.977 47.142", "Ti -3.309 -6.793 46.454", "Ti -5.085 -4.111 46.064", "Si -2.939 -4.652 47.768", "Si -7.329 -2.748 46.230", "Si -2.554 -4.431 45.428", "Si -5.855 -6.329 47.007", "Ti -3.990 -0.610 49.422", "Ti -2.218 -3.316 49.801", "Ti -5.115 -5.113 49.157", "Ti -6.883 -2.440 48.763", "Si -4.723 -2.967 50.497", "Si -1.439 -1.083 48.912", "Si -4.364 -2.761 48.124", "Si -7.665 -4.662 49.680", "Ti -9.635 -10.484 52.133", "Ti -4.007 -1.614 52.528", "Ti -6.910 -3.435 51.829", "Ti -0.989 -0.756 51.433", "Si -6.541 -1.296 53.156", "Si -7.087 -10.945 51.591", "Si -6.149 -1.070 50.813", "Si -1.759 -2.974 52.371", "Si -4.125 -10.956 53.485", "Si -1.231 -2.250 42.434", "Ti -6.150 -9.730 44.089", "Ti -0.509 -0.871 44.476", "Ti -3.422 -2.693 43.766", "Ti -9.051 -11.543 43.404", "Si -3.048 -0.549 45.102", "Si -3.595 -10.186 43.546", "Si -2.652 -0.325 42.769", "Si -5.962 -2.225 44.328", "Ti -7.961 -8.054 46.764", "Ti -6.172 -10.749 47.148", "Ti -5.233 -1.016 46.460", "Ti -10.863 -9.881 46.067", "Si -8.715 -10.421 47.773", "Si -5.411 -8.522 46.229", "Si -8.328 -10.196 45.440", "Si -7.777 -0.554 47.009", "Ti -9.765 -6.385 49.422", "Ti -7.991 -9.088 49.804", "Ti -10.892 -10.888 49.158", "Ti -4.960 -8.213 48.763", "Si -10.499 -8.741 50.497", "Si -7.213 -6.857 48.912", "Si -10.144 -8.532 48.124", "Si -5.740 -10.436 49.682", "Ti -3.860 -4.710 52.133", "Ti -9.781 -7.388 52.528", "Ti -4.986 -9.209 51.829", "Ti -6.764 -6.531 51.433", "Si -4.616 -7.071 53.156", "Si -9.012 -5.170 51.591", "Si -4.225 -6.843 50.812", "Si -7.533 -8.748 52.371", "Si -6.050 -5.181 53.485"]}, "notes_on_the_results": {"warnings": ["Inside TiSi, r²SCAN puts C 0.57 eV lower as an interstitial, so the main value from there isn't counted from its lowest site."]}, "run_times": ["r²SCAN relaxation in our DFT code, 27 runs (243 to 244 atoms): 403 to 814 s each on 16 vCPUs (AMD EPYC).", "search of the dopant's sites with the learned potential PET-MAD (243 atoms): 1,493 s on 16 vCPUs (AMD EPYC).", "r²SCAN single point in our DFT code, 17 runs (2 to 243 atoms): 3 to 462 s each on 16 vCPUs (AMD EPYC).", "r²SCAN single point in our DFT code, 17 runs (243 to 486 atoms): 267 to 968 s each on 32 vCPUs (AMD EPYC).", "HSE06 single point in our DFT code, 6 runs (243 atoms): 233 to 911 s each on 60 vCPUs (AMD EPYC, Intel Xeon).", "HSE06 single point in our DFT code, 6 runs (243 atoms): 135 to 193 s each on 32 vCPUs (AMD EPYC).", "r²SCAN relaxation in our DFT code, 5 runs (486 atoms): 587 to 897 s each on 32 vCPUs (AMD EPYC).", "r²SCAN band edges of a bulk crystal in our DFT code, 2 runs (2 atoms): 5 s each on 16 vCPUs (AMD EPYC).", "HSE06 band edges of a bulk crystal in our DFT code (2 atoms): 7 s on 16 vCPUs (AMD EPYC)."]}